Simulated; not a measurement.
{"formula": "K2AgGaF6", "space_group": "Fm-3m", "property": "Bader charges", "method": {"name": "r²SCAN, with Bader's analysis of the density", "program": "our DFT code", "known_error": "In our tests on over 100 crystals, our DFT code's and VASP's mean charges of an element differed by 0.01 e in the median, and by about 0.3 e at most, in perchlorates, where our DFT code's match a calculation with all the electrons."}, "notes": ["A Bader charge is not an oxidation state: in a salt it's usually smaller, and in an alloy it also counts how the atoms share the space.", "Our own script averages the atoms' charges, and gives any maximum of the density on a bond between two like atoms of a non-metal or metalloid to those atoms.", "The remaining notes are on the crystal's structure and ground state.", "r²SCAN puts Cu's and Ag's filled d levels too high, so such a compound's gap is typically 1 to 2 eV too narrow, and can close."], "structure": {"cell": {"a": 8.508}, "sites": [["K", "8c", 0.25, 0.25, 0.25], ["Ag", "4a", 0, 0, 0], ["Ga", "4b", 0.5, 0.5, 0.5], ["F", "24e", 0.278, 0, 0]], "relaxed_in": "r²SCAN", "starting_structure": "a calculated one from the Materials Project"}, "values": {"mean_charges_e": {"K": 0.91, "Ag": 0.8, "Ga": 2.18, "F": -0.8}, "mean_basin_volumes_Å3": {"K": 20.2, "Ag": 18.1, "Ga": 6.4, "F": 14.9}}, "ground_state": {"method": "r²SCAN", "program": "our DFT code", "energy_above_hull_meV_per_atom": 12, "magnetic_order": "none"}, "run_times": {"this_property": ["Our DFT code, r²SCAN single point with Bader charges (10 atoms, 6×6×6 k-mesh): 11 s on 4 vCPUs (Intel Xeon)."]}}